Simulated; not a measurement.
{"formula": "Cs2YF5", "space_group": "P4/mmm", "property": "band gap", "method": {"name": "HSE06, without phonons or spin–orbit coupling, but for the values that name the coupling", "program": "dft"}, "values": {"band_gap_eV": 8.19, "gap_type": "indirect, but nearly direct", "valence_top_at": "M", "conduction_bottom_at": "Γ", "least_direct_gap_eV": 8.21, "least_direct_gap_at": "Γ", "band_gap_with_spin_orbit_eV": 8.18}, "structure": {"cell": {"a": 6.805, "c": 4.363}, "sites": [["Cs", "2e", 0, 0.5, 0.5], ["Y", "1a", 0, 0, 0], ["F", "1b", 0, 0, 0.5], ["F", "4j", 0.2228, 0.2228, 0]], "relaxed_in": "r²SCAN", "starting_structure": "a calculated one, made by putting other elements into a structure from the Materials Project or the Crystallography Open Database and relaxing it with the learned potential PET-OMat"}, "ground_state": {"method": "r²SCAN", "program": "dft", "energy_above_hull_meV_per_atom": 58, "band_gap_eV": 7.11, "magnetic_order": "none"}, "notes_on_the_results": {"notes": ["The gap with spin–orbit coupling is HSE06's, less the 0.01 eV that the coupling takes from the gap in r²SCAN on this structure."], "on_the_method": {"known_error": "In our tests on 19 halides to which it gave over 6 eV, HSE06 was 2 eV narrower than the measured gap on average."}}, "run_times": {"this_property": ["HSE06 single point with band energies (8 atoms, 45 k-points, bands at 7 k-points): 6 s on 16 vCPUs (AMD EPYC).", "r²SCAN+SOC single point with band energies (8 atoms, 48 k-points, with a search for the band edges over many further k-points): 10 s on 16 vCPUs (Intel Xeon).", "Together these used 4.3 vCPU-minutes.", "Of these, the runs added for a study of the band edges with spin–orbit coupling (methods run: r²SCAN+SOC) used 2.7 vCPU-minutes.", "A calculation may also rest on runs that weren't added for it."]}}